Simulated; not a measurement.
{"material": "amorphous SiO₂/largely crystalline HfO₂ with an oxide layer of 75% C and 25% Al", "family": "dipole layers between amorphous silica and largely crystalline hafnia", "design": {"dopant": "C", "codopant": "Al", "share": 25}, "added_cations_1e14_per_cm2": {"Al": 1.81, "C": 5.44}, "method": "Learned potentials made this structure. NEP89 quenched the two films, and PET-MAD relaxed them, and then, with every mass set to 25 u, melted the middle of the stack at 5000 K, held it at 3200 K for 4.5 ps, cooled it to 1400 K in 9 ps and then to 100 K, and relaxed it. r²SCAN at 500 eV (PAW, Γ point, dipole correction) then relaxed it for up to 12 steps, towards 0.12 eV/Å. Atoms tagged 0 stayed where the potentials put them, and those tagged 2 moved as one body. The undoped stacks' and crystalline oxides' values were calculated beforehand in the DFT code, with the same PAW files. A threshold shift is the vacuum step of a blank, which is the same stack with a layer of HfO₂, less this stack's. In trials with C alone, no chain of bonds joined the silica to the hafnia in 12 of 16 cells. The shift of such a cell is that of two separate faces with the oxide between them, and not of a bonded gate stack. About half of the carbon was free CO₂.", "check_against_measurements": "This method missed its check: for six elements, differences between mean shifts were 0.32 V off, where 0.25 was allowed and predicting no change gives 0.44. That supports a large change's direction, and not its size. The other quantities are unchecked. Measured with Al alone, in other stacks: +40 mV for each 10¹⁴/cm² (Suarez-Segovia et al., IEEE Electron Device Letters), and +0.12 V for 0.56 nm of its oxide (Zheng et al., IEEE Transactions on Electron Devices, 2022). No measured shift was compared for C.", "limits": "There is no silicon channel, gate metal or fixed charge, and the layer was put at the interface by hand. The potentials have no explicit long-range electrostatics. PET-MAD's energies favour large dipoles more than r²SCAN's do, so it probably exaggerates differences between layers. The slab's free faces can set its gap. The melt's height is fixed by an assumed volume for each oxide, which the added thickness mostly repeats.", "note": "This is one small glass. Its step scatters from glass to glass by 0.6 to 1.2 V, depending on the layer, so only the mean of many is a prediction. A state's shares are as the DFT code divides it among the atoms, and another division would give other shares.", "zero_of_the_shifts": "The blank only adds HfO₂ to HfO₂, which should shift nothing, yet its vacuum step lies 0.26 ± 0.05 V from that of the stack with no layer, for an unknown cause. So the zero of these shifts is unsure by about that much, and those from the blank were mostly more negative than the measured ones.", "threshold_shift_of_all_cells_V": {"mean": -0.354, "standard_error": 0.119, "cells": 121, "mean_from_the_stack_with_no_layer": -0.088}, "r2SCAN": {"vacuum_step_hafnia_less_silica_eV": -0.2, "slab_gap_eV": 4.488, "highest_filled_state_shares": {"O": 0.95, "Si": 0.0, "Hf": 0.05, "Al": 0.0, "C": 0.0}, "lowest_empty_state_shares": {"O": 0.73, "Si": 0.23, "Hf": 0.01, "Al": 0.0, "C": 0.02}, "threshold_shift_V": -1.228, "largest_force_left_eV_per_angstrom": 0.78, "dopants": {"Al": {"effective_coordination_number": 4.81, "oxygen_bond_angstrom": 1.881, "share_of_its_oxygens_on_Si": 0.09, "share_of_its_oxygens_on_Hf": 0.91}, "C": {"effective_coordination_number": 2.33, "oxygen_bond_angstrom": 1.203, "share_of_its_oxygens_on_Si": 0.07, "share_of_its_oxygens_on_Hf": 0.57}}, "Si_O_Si_bridges": 47, "oxygens_on_one_Si": 2, "O_O_bonds": 0}, "structure_from_the_learned_potentials": {"cell_angstrom": [10.5, 10.5, 30.0], "elements": "O Si Si Si O O O Si O O O Si Si O Si O Si Si Si O Si O O Si O O O Si Si O O O O O Si O O Si O O Si O O O O Si O O Si O O O O Si O Si O O O Si Si O O Si O O O O O O O O O O O O O O O Hf O O O Hf O O O Hf O O Hf O Hf O O O O Hf O O O Hf O O Hf O O Hf Hf Hf O O O Hf O Hf O O O O O Hf Hf Hf Hf O O O Hf Hf O O Hf O O O Hf Hf Hf O Hf O O O O Al O C C C Al O O C O O O C C O O O O O O O O", "tags": "00111100000110111001000110100110001110100111110011010100111110001101111012212111111212121221211121122221122121122121221212122111122212221121222111111111111111111111111", "positions_angstrom": [[3.377, 3.662, 5.965], [4.443, 4.417, 6.948], [7.177, 6.589, 9.115], [3.439, 1.563, 13.6], [7.688, 7.008, 12.278], [7.356, 7.088, 15.595], [4.053, 10.207, 8.413], [3.452, 9.07, 7.41], [10.32, 10.194, 5.778], [0.429, 7.787, 7.061], [9.6, 4.135, 7.276], [3.506, 9.358, 12.258], [4.761, 0.226, 9.764], [0.727, 4.237, 5.321], [4.666, 4.21, 12.58], [4.16, 1.712, 9.99], [0.919, 8.045, 11.46], [1.226, 7.245, 8.41], [0.24, 4.218, 8.395], [3.515, 5.208, 13.155], [5.361, 7.169, 6.893], [0.87, 9.965, 8.233], [9.397, 2.346, 5.287], [8.378, 8.184, 11.366], [0.768, 1.175, 10.154], [4.699, 8.564, 6.506], [8.206, 1.921, 10.9], [9.644, 3.925, 5.689], [10.428, 0.563, 8.908], [1.932, 9.279, 11.797], [9.032, 10.443, 9.436], [4.219, 6.012, 6.826], [7.773, 5.666, 7.92], [6.551, 6.678, 5.901], [1.326, 2.239, 11.275], [4.554, 4.118, 10.983], [9.912, 3.757, 9.706], [0.819, 9.331, 6.733], [4.538, 2.733, 13.215], [2.749, 7.837, 8.248], [1.814, 3.294, 6.167], [8.222, 7.637, 9.814], [2.205, 1.736, 12.524], [3.906, 0.024, 13.292], [6.104, 4.927, 12.863], [2.78, 6.622, 13.299], [6.019, 4.172, 6.556], [0.948, 5.666, 8.506], [7.813, 0.398, 10.402], [6.376, 0.41, 9.653], [9.992, 1.498, 7.655], [9.899, 8.351, 11.896], [1.41, 1.772, 5.757], [3.741, 3.274, 9.884], [2.364, 9.515, 6.282], [7.235, 5.285, 6.411], [3.752, 7.9, 13.013], [2.183, 3.327, 10.397], [0.807, 7.748, 9.89], [9.204, 3.22, 11.075], [7.221, 5.504, 11.837], [4.112, 3.984, 8.473], [5.928, 7.349, 8.421], [10.37, 1.303, 6.073], [6.671, 5.628, 10.316], [10.483, 2.826, 11.988], [1.483, 3.366, 7.765], [7.72, 9.678, 11.502], [4.405, 9.646, 10.934], [8.429, 4.421, 11.819], [1.49, 6.774, 12.335], [8.346, 4.826, 5.294], [5.426, 9.125, 20.284], [3.371, 5.358, 22.895], [10.37, 0.107, 22.892], [6.751, 4.255, 19.044], [6.87, 7.886, 22.705], [3.169, 1.652, 18.94], [6.857, 6.828, 19.273], [1.531, 0.16, 19.482], [3.251, 9.616, 19.084], [1.644, 1.5, 21.046], [2.343, 6.625, 14.948], [10.371, 3.884, 24.281], [10.326, 1.473, 19.218], [8.619, 2.59, 24.652], [8.677, 3.963, 20.589], [1.62, 1.221, 23.175], [0.682, 5.102, 14.971], [5.12, 7.843, 24.66], [3.371, 3.883, 24.278], [5.017, 1.506, 20.909], [5.122, 1.22, 23.175], [10.375, 6.636, 19.16], [1.652, 6.735, 21.032], [3.445, 4.353, 19.044], [3.369, 2.632, 22.691], [8.684, 0.243, 19.484], [5.128, 4.022, 20.918], [1.624, 5.031, 24.712], [3.37, 0.105, 22.889], [8.62, 6.476, 23.192], [1.62, 2.59, 24.645], [2.844, 9.138, 16.051], [1.727, 5.556, 19.374], [8.621, 10.287, 24.709], [10.371, 5.36, 22.899], [3.455, 8.186, 20.559], [10.37, 9.14, 24.287], [10.331, 4.264, 16.797], [3.427, 6.816, 19.108], [5.12, 2.589, 24.647], [10.363, 2.636, 22.694], [8.466, 5.567, 19.291], [5.121, 5.03, 24.71], [10.303, 8.041, 20.58], [10.362, 7.887, 22.706], [8.618, 7.844, 24.667], [10.352, 9.494, 19.101], [6.869, 2.634, 22.692], [5.119, 6.758, 21.111], [8.62, 1.223, 23.177], [6.845, 2.828, 20.524], [5.123, 6.472, 23.188], [6.872, 3.882, 24.28], [8.654, 6.699, 21.099], [8.732, 3.674, 15.029], [6.912, 1.214, 19.137], [4.941, 0.333, 19.155], [3.371, 9.139, 24.284], [6.872, 5.359, 22.897], [1.622, 10.286, 24.706], [10.43, 2.934, 20.576], [5.119, 10.285, 24.706], [1.618, 7.844, 24.659], [8.622, 5.032, 24.713], [5.147, 5.499, 19.499], [3.361, 2.937, 20.556], [6.871, 9.138, 24.286], [0.231, 4.122, 18.762], [1.621, 6.473, 23.189], [6.871, 0.105, 22.892], [3.368, 7.883, 22.703], [8.608, 1.472, 21.086], [4.751, 0.694, 17.232], [6.808, 7.974, 20.751], [1.769, 2.848, 16.89], [9.1, 9.493, 16.542], [1.516, 5.833, 15.583], [0.936, 1.865, 16.88], [3.248, 1.482, 16.886], [7.459, 1.763, 14.723], [9.844, 8.965, 15.851], [6.618, 6.352, 16.092], [5.854, 5.612, 16.569], [3.151, 1.689, 15.143], [1.63, 4.078, 20.834], [8.093, 2.708, 14.876], [3.876, 8.73, 16.378], [8.337, 10.052, 17.236], [1.595, 9.215, 20.9], [10.216, 2.109, 16.607], [8.274, 9.101, 20.51], [4.901, 8.291, 16.69], [1.444, 0.7, 17.135], [8.796, 5.252, 17.302], [1.497, 5.775, 16.871]]}, "structure_after_r2SCAN": {"cell_angstrom": [10.5, 10.5, 30.0], "elements": "O Si Si Si O O O Si O O O Si Si O Si O Si Si Si O Si O O Si O O O Si Si O O O O O Si O O Si O O Si O O O O Si O O Si O O O O Si O Si O O O Si Si O O Si O O O O O O O O O O O O O O O Hf O O O Hf O O O Hf O O Hf O Hf O O O O Hf O O O Hf O O Hf O O Hf Hf Hf O O O Hf O Hf O O O O O Hf Hf Hf Hf O O O Hf Hf O O Hf O O O Hf Hf Hf O Hf O O O O Al O C C C Al O O C O O O C C O O O O O O O O", "tags": "00111100000110111001000110100110001110100111110011010100111110001101111012212111111212121221211121122221122121122121221212122111122212221121222111111111111111111111111", "positions_angstrom": [[3.377, 3.662, 5.965], [4.443, 4.417, 6.948], [7.178, 6.59, 9.114], [3.362, 1.649, 13.536], [7.688, 7.013, 12.271], [6.467, 7.216, 15.213], [4.053, 10.207, 8.413], [3.452, 9.07, 7.41], [10.32, 10.194, 5.778], [0.429, 7.787, 7.061], [9.6, 4.135, 7.276], [3.475, 9.438, 12.279], [4.75, 0.27, 9.757], [0.727, 4.237, 5.321], [4.654, 4.242, 12.574], [4.149, 1.755, 9.96], [0.923, 8.073, 11.429], [1.226, 7.245, 8.41], [0.24, 4.218, 8.395], [3.542, 5.267, 13.177], [5.361, 7.169, 6.893], [0.87, 9.965, 8.233], [9.397, 2.346, 5.287], [8.381, 8.186, 11.363], [0.765, 1.202, 10.119], [4.699, 8.564, 6.506], [8.206, 1.922, 10.898], [9.644, 3.925, 5.689], [10.428, 0.563, 8.908], [1.908, 9.32, 11.797], [9.031, 10.448, 9.438], [4.219, 6.012, 6.826], [7.773, 5.666, 7.92], [6.551, 6.678, 5.901], [1.308, 2.288, 11.203], [4.5, 4.169, 10.981], [9.895, 3.754, 9.69], [0.819, 9.331, 6.733], [4.54, 2.752, 13.177], [2.749, 7.837, 8.248], [1.814, 3.294, 6.167], [8.22, 7.639, 9.81], [2.259, 1.724, 12.337], [3.824, 0.081, 13.367], [6.106, 4.922, 12.842], [2.808, 6.689, 13.226], [6.019, 4.172, 6.556], [0.948, 5.666, 8.506], [7.809, 0.401, 10.402], [6.368, 0.425, 9.656], [9.992, 1.498, 7.655], [9.904, 8.346, 11.886], [1.41, 1.772, 5.757], [3.716, 3.308, 9.879], [2.364, 9.515, 6.282], [7.235, 5.285, 6.411], [3.786, 7.962, 12.952], [2.144, 3.391, 10.331], [0.784, 7.789, 9.86], [9.193, 3.225, 11.061], [7.219, 5.517, 11.828], [4.112, 3.984, 8.473], [5.928, 7.349, 8.421], [10.37, 1.303, 6.073], [6.663, 5.635, 10.31], [10.485, 2.848, 11.964], [1.483, 3.366, 7.765], [7.722, 9.68, 11.496], [4.382, 9.757, 10.971], [8.425, 4.432, 11.793], [1.555, 6.786, 12.214], [8.346, 4.826, 5.294], [5.054, 9.72, 19.967], [2.953, 6.003, 22.559], [9.951, 0.752, 22.556], [6.347, 4.857, 18.717], [6.451, 8.53, 22.369], [2.777, 2.255, 18.609], [6.44, 7.446, 18.899], [1.12, 0.758, 19.176], [2.86, 10.238, 18.805], [1.239, 2.132, 20.708], [2.296, 6.82, 14.825], [9.952, 4.529, 23.945], [9.923, 2.086, 18.886], [8.2, 3.235, 24.316], [8.273, 4.596, 20.263], [1.202, 1.866, 22.839], [0.41, 5.591, 14.716], [4.701, 8.488, 24.324], [2.953, 4.527, 23.942], [4.608, 2.128, 20.592], [4.704, 1.864, 22.839], [9.943, 7.227, 18.842], [1.243, 7.37, 20.691], [3.017, 4.957, 18.718], [2.95, 3.276, 22.355], [8.282, 0.873, 19.161], [4.716, 4.638, 20.571], [1.206, 5.675, 24.376], [2.952, 0.749, 22.553], [8.202, 7.121, 22.856], [1.201, 3.235, 24.31], [2.378, 9.452, 15.933], [1.316, 6.164, 19.06], [8.202, 10.932, 24.373], [9.953, 6.005, 22.563], [3.043, 8.786, 20.235], [9.951, 9.784, 23.951], [9.91, 4.811, 16.51], [3.0, 7.434, 18.769], [4.702, 3.234, 24.311], [9.944, 3.28, 22.358], [8.036, 6.173, 18.951], [4.702, 5.674, 24.374], [9.878, 8.662, 20.238], [9.943, 8.532, 22.37], [8.199, 8.489, 24.331], [9.942, 10.102, 18.755], [6.451, 3.278, 22.356], [4.705, 7.37, 20.762], [8.201, 1.868, 22.841], [6.442, 3.454, 20.2], [4.704, 7.116, 22.852], [6.453, 4.527, 23.944], [8.176, 7.349, 20.747], [8.367, 4.15, 14.705], [6.52, 1.836, 18.824], [4.581, 0.917, 18.887], [2.952, 9.783, 23.948], [6.454, 6.003, 22.561], [1.203, 10.93, 24.37], [10.018, 3.547, 20.254], [4.701, 10.93, 24.371], [1.199, 8.488, 24.323], [8.204, 5.676, 24.377], [4.726, 6.109, 19.142], [2.948, 3.558, 20.23], [6.452, 9.782, 23.95], [-0.174, 4.696, 18.436], [1.202, 7.118, 22.853], [6.453, 0.75, 22.556], [2.95, 8.528, 22.368], [8.21, 2.105, 20.747], [4.417, 1.257, 16.968], [6.442, 8.561, 20.419], [1.414, 3.378, 16.536], [8.598, 9.94, 16.266], [1.269, 6.231, 15.384], [0.566, 2.408, 16.547], [2.882, 2.014, 16.701], [7.535, 2.059, 14.132], [9.284, 9.325, 15.584], [5.757, 6.675, 15.95], [4.997, 6.111, 16.649], [2.81, 1.996, 14.945], [1.215, 4.705, 20.518], [7.956, 3.09, 14.423], [3.47, 9.198, 16.237], [7.866, 10.579, 16.928], [1.16, 9.836, 20.573], [9.847, 2.656, 16.266], [7.877, 9.734, 20.175], [4.563, 8.917, 16.515], [1.052, 1.246, 16.845], [8.37, 5.796, 16.955], [1.105, 6.292, 16.655]]}, "run_times": ["melt and quench of 2 cells with the learned potential PET-MAD, 64 runs (167 atoms): 2,160 to 5,905 s each on 4 vCPUs (AMD EPYC, Intel Xeon).", "r²SCAN relaxation, 125 runs (167 atoms): 148 to 845 s each on 16 vCPUs (AMD EPYC, Intel Xeon).", "HSE06 single point, 4 runs (167 atoms): 375 to 515 s each on 16 vCPUs (AMD EPYC)."]}